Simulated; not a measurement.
{"formula": "SrCo2Ga5", "space_group": "Immm", "property": "relaxed structure and formation energy", "method": {"name": "r²SCAN", "program": "dft", "known_error": "On alloys and other crystals with few anions or none in our tests, it missed measured formation enthalpies by 0.05 eV per atom and volumes by 1.5% on average. Its competing phases and elements may have used any of our builds. Put on one zero, their energies agreed within 0.13 meV per atom in nine of ten, but about one magnetic run in fifty ended in another state."}, "notes": ["A learned potential took the relaxation's first steps, and DFT finished it. No distortion of lower symmetry was looked for, except any that an order of spins or orbitals brings, so the crystal may be unstable against one.", "The hull is built from a list of measured and predicted phases of these elements, in the same method. Most of those were relaxed by a learned potential and then loosely by DFT, which in a few left the potential's cell as it was.", "In our tests the cohesive energies of 22 transition metals missed by 0.4 eV per atom on average, and a compound carries its elements' errors in proportion.", "The states at the Fermi level are averaged over about 0.1 eV.", "A label such as Ga1 counts that element's sites, in the structure's order.", "Our list of phases has no other structure of this formula, so none was compared.", "r²SCAN puts the magnetic metals Cr, Fe and Co too low in energy beside many of their compounds, so one that has been made can seem unstable, most of all where that element is among its competing phases. In our tests, the formation energies of CoSb, Co₂P, Zr₂Co, HfCo₂, FeGe, FeSi and Cr₃Si lay about 0.1 to 0.2 eV per atom above measured ones, but those of Pt's alloys with Cr or Fe (CrPt₃, FePt, FePt₃ and Fe₃Pt) lay about as far below."], "values": {"formation_energy_eV_per_atom": -0.289, "energy_above_hull_meV_per_atom": 68, "cohesive_energy_eV_per_atom": 3.47, "band_gap_eV": 0.0, "states_at_fermi_level_per_eV_per_atom": 0.54, "unenhanced_sommerfeld_coefficient_mJ_per_K2_per_mol_of_atoms": 1.28, "density_g_per_cm3": 6.63, "volume_Å3_per_atom": 17.35, "magnetic_order": "none", "dimensions_of_bonding": 3, "is_polar": false, "nearest_neighbours_Å": {"Co–Ga": 2.25, "Sr–Ga": 3.36}, "neighbours": {"Sr": "14 Ga (8 at 3.36, 2 at 3.43 and 4 at 3.60 Å), 4 Co at 3.44 Å and 2 Sr at 4.02 Å", "Co": "7 Ga (1 at 2.25, 2 at 2.37 and 4 at 2.47 Å) and 2 Sr at 3.44 Å", "Ga1": "2 Co at 2.25 Å (180° apart), 8 Ga at 2.94 Å and 2 Sr at 3.43 Å [distorted cuboctahedron]", "Ga2": "3 Co (1 at 2.37 and 2 at 2.47 Å), 5 Ga (1 at 2.65, 2 at 2.72 and 2 at 2.94 Å) and 3 Sr (2 at 3.36 and 1 at 3.60 Å) [1 more Ga at 3.38 Å]"}, "lowest_mixture_of_other_formulas": [{"formula": "CoGa", "space_group": "Pm-3m", "share_of_atoms": 0.5, "formation_energy_eV_per_atom": -0.189, "structure_is_from": "the Materials Project"}, {"formula": "SrGa4", "space_group": "I4/mmm", "share_of_atoms": 0.312, "formation_energy_eV_per_atom": -0.479, "structure_is_from": "the Materials Project"}, {"formula": "SrGa2", "space_group": "P6/mmm", "share_of_atoms": 0.188, "formation_energy_eV_per_atom": -0.602, "structure_is_from": "the Materials Project"}], "energy_above_that_mixture_meV_per_atom": 68}, "structure": {"cell": {"a": 4.018, "b": 6.853, "c": 10.08}, "sites": [["Sr", "2a", 0, 0, 0], ["Co", "4j", 0.5, 0, 0.277], ["Ga", "2d", 0.5, 0, 0.5], ["Ga", "8l", 0, 0.193, 0.3322]], "relaxed_in": "r²SCAN", "before_relaxation": {"source": "a calculated one from the Alexandria database", "space_group": "Immm", "cell": {"a": 4.026, "b": 6.962, "c": 10.114}, "sites": [["Sr", "2a", 0, 0, 0], ["Co", "4j", 0.5, 0, 0.2739], ["Ga", "2d", 0.5, 0, 0.5], ["Ga", "8l", 0, 0.1948, 0.3371]]}}, "notes_on_the_results": {"notes": ["The formation energy is relative to fcc Sr (ferromagnetic in r²SCAN, unlike the real metal; the moments lower that metal by about 8 meV per Sr atom), ferromagnetic fcc Co (lower in r²SCAN than its usual form) and α-Ga.", "The relaxed crystal is itself among the listed phases, one from Alexandria.", "No state is clearly lower than this one, of those found from 12 collinear starts."]}, "run_times": {"relaxation_and_ground_state": ["The learned potential PET-OMat, first guess at the structure, which DFT may not use (8 atoms): 7 s on 4 vCPUs (AMD EPYC).", "r²SCAN single point, 9 runs (8 atoms): from 10 s (288 k-points, light settings) to 33 s (288 k-points, spin-polarised, light settings) on 4 vCPUs (AMD EPYC), summing to 2.6 min.", "r²SCAN single point, 9 runs (16 atoms, spin-polarised): from 12 s (144 k-points, light settings) to 46 s (320 k-points) on 16 vCPUs (AMD EPYC), summing to 3.1 min.", "r²SCAN relaxation, 4 runs: from 11 s (8 atoms, 640 k-points, 4 steps) to 62 s (16 atoms, 320 k-points, spin-polarised, 3 steps) on 16 vCPUs (AMD EPYC), summing to 1.8 min.", "r²SCAN single point with band energies (8 atoms, 320 k-points, bands at 268 k-points): 10 s on 16 vCPUs (AMD EPYC).", "Together these used 92 vCPU-minutes."]}}